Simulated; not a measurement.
{"formula": "CsAg(BF4)2", "space_group": "R-3", "property": "Bader charges", "method": {"name": "r²SCAN, with Bader's analysis of the density", "program": "our DFT code", "known_error": "In our tests on over 100 crystals, our DFT code's and VASP's mean charges of an element differed by 0.01 e in the median, and by about 0.3 e at most, in perchlorates, where our DFT code's match a calculation with all the electrons."}, "notes": ["A Bader charge is not an oxidation state: in a salt it's usually smaller, and in an alloy it also counts how the atoms share the space.", "Our own script averages the atoms' charges, and gives any maximum of the density on a bond between two like atoms of a non-metal or metalloid to those atoms.", "The remaining notes are on the crystal's structure and ground state.", "r²SCAN puts Cu's and Ag's filled d levels too high, so such a compound's gap is typically 1 to 2 eV too narrow, and can close."], "structure": {"cell": {"a": 5.204, "c": 24.259}, "sites": [["Cs", "3a", 0, 0, 0], ["Ag", "3b", 0, 0, 0.5], ["B", "6c", 0, 0, 0.2436], ["F", "6c", 0, 0, 0.3017], ["F", "18f", 0.0228, 0.2656, 0.7749]], "relaxed_in": "r²SCAN", "starting_structure": "a calculated one from the Alexandria database"}, "values": {"mean_charges_e": {"Cs": 0.96, "Ag": 0.86, "B": 2.52, "F": -0.86}, "mean_basin_volumes_Å3": {"Cs": 34.8, "Ag": 20.9, "B": 1.0, "F": 15.8}}, "ground_state": {"method": "r²SCAN", "program": "our DFT code", "energy_above_hull_meV_per_atom": 16, "magnetic_order": "none"}, "notes_on_the_results": {"notes": ["The basins leave out 3% of the cell, where the density is under 0.001 electrons per bohr³."]}, "run_times": {"this_property": ["Our DFT code, r²SCAN single point with Bader charges (12 atoms, 196 k-points): 17 s on 4 vCPUs (Intel Xeon)."]}}